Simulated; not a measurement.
{"formula": "Ba6Bi2PN", "space_group": "P2_1/c", "property": "spin–orbit splittings at the band edges", "method": {"name": "r²SCAN with spin–orbit coupling", "program": "dft", "known_error": "In our tests on 11 semiconductors with no atom heavier than tellurium, r²SCAN's split-off energies were typically 5% under the measured ones (in Carrier and Wei, arXiv:cond-mat/0403409), while its gaps are usually too narrow, and its spin splittings have had only one test against measurement (Sakano et al., arXiv:1205.3005)."}, "notes": ["The bands, and so the gap, were made self-consistent with spin–orbit coupling, with no atom moved.", "The crystal has an inversion, which with time reversal keeps every level twofold, so no band's spins are split."], "caution": "The crystal's structure or ground state is in some doubt; see the notes after the results.", "structure": {"cell": {"a": 8.05, "b": 8.225, "c": 14.046, "beta": 124.76}, "sites": [["Ba", "4e", 0.1934, 0.0185, 0.2644], ["Ba", "4e", 0.2566, 0.6919, 0.0375], ["Ba", "4e", 0.3485, 0.219, 0.0385], ["Bi", "4e", 0.262, 0.0455, 0.7505], ["P", "2a", 0, 0, 0], ["N", "2d", 0.5, 0, 0.5]], "relaxed_in": "r²SCAN+rVV10", "starting_structure": "a calculated one from the Alexandria database"}, "values": {"r²SCAN_gap_without_the_coupling_eV": 0.89, "r²SCAN_gap_with_the_coupling_eV": 0.87, "valence_top_at": "Γ", "conduction_bottom_at": "Γ", "valence_spin_splitting_meV": 0, "valence_spin_splitting_coefficient_α_eV_Å": 0, "conduction_spin_splitting_meV": 0, "conduction_spin_splitting_coefficient_α_eV_Å": 0}, "ground_state": {"method": "r²SCAN+rVV10", "program": "dft", "energy_above_hull_meV_per_atom": 60, "magnetic_order": "none"}, "notes_on_the_results": {"notes": ["Without the coupling, neither edge is a threefold level that lies clear of the other bands, so no split-off energy is given.", "The remaining notes are on the crystal's structure and ground state.", "Spin–orbit coupling narrows the gap in r²SCAN+rVV10 little, if at all. In our tests on such compounds of Pb, Bi or Po, that gap was typically 20 to 30% narrower than HSE06's, which may itself be too wide."]}, "run_times": {"this_property": ["r²SCAN single point (20 atoms, 18 k-points): 21 s on 4 vCPUs (AMD EPYC).", "r²SCAN single point (20 atoms, 60 k-points): 14 s on 16 vCPUs (AMD EPYC).", "r²SCAN single point with band energies, 2 runs (20 atoms, 36 k-points): 14 s (bands at 5 k-points) and 40 s (bands at 84 k-points) on 16 vCPUs (AMD EPYC).", "r²SCAN+SOC single point with band energies (20 atoms, 24 k-points, with a search for the band edges over many further k-points): 49 s on 16 vCPUs (AMD EPYC).", "Together these used 33 vCPU-minutes."]}}